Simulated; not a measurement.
{"formula": "CaAuZnSi2", "space_group": "I-4m2", "property": "surface energy and work function", "of": {"face": "(0 0 1)", "termination": "half a plane of AuZn, with Si at 1.43 Å beneath it as cut"}, "method": {"name": "r²SCAN on a slab", "program": "dft", "known_error": "In our r²SCAN tests, work functions were 0.2 eV too low on average and up to 0.7 (37 faces of 16 crystals), and five elements' mean surface energies within 21% of measurement; compounds' are untested."}, "notes": ["The surface stress is rough: in our test on one face of a metal, it went from 0.8 to 1.9 N/m with the mesh and the thickness.", "The cut leaves half of one plane on each side, and a face that ends in a whole plane can have very different values.", "The slab is bare and stoichiometric. A learned potential (PET-OMat) chose its cut and starting positions, from which r²SCAN relaxed it. A reconstruction may have been missed, and no other thickness was tried.", "The values leave out spin–orbit coupling."], "values": {"surface_energy_J_per_m2": 1.26, "work_function_eV": 4.05, "tensile_surface_stress_averaged_over_directions_N_per_m": -0.5, "outer_atoms_move_out_from_slab_middle_A": {"Au": -0.58, "Zn": -0.6}}, "structure": {"cell": {"a": 4.19, "c": 10.347}, "sites": [["Ca", "2a", 0, 0, 0], ["Au", "2c", 0, 0.5, 0.25], ["Zn", "2d", 0, 0.5, 0.75], ["Si", "4e", 0, 0, 0.3879]], "relaxed_in": "r²SCAN", "starting_structure": "a calculated one from the Open Quantum Materials Database", "slab": {"atoms": 30, "thickness_A": 15.5, "surface_cell": {"a": 5.93, "b": 5.93, "gamma": 90.0}}}, "ground_state": {"method": "r²SCAN", "program": "dft", "energy_above_hull_meV_per_atom": 10, "magnetic_order": "none"}, "notes_on_the_results": {"notes": ["The cut breaks 11.4 Au–Si (2.53 Å), 11.4 Au–Zn (2.96 Å), 11.4 Ca–Au (3.33 Å), 11.4 Ca–Zn (3.33 Å) and 11.4 Zn–Si (2.53 Å) bonds per nm², for the two new faces together."]}, "run_times": {"this_property": ["The learned potential PET-OMat, first guess at the structure, which DFT may not use (5 atoms): 13 s on 4 vCPUs (Intel Xeon).", "The learned potential PET-OMat, screening and relaxations of candidate slabs, 3 runs (at most 112 atoms): from 35 s (1 face) to 3.1 min (12 faces) on 16 vCPUs, summing to 4.3 min.", "r²SCAN relaxation in a fixed cell, 4 runs (cell with vacuum): from 31 s to 83 s (both of those: 30 atoms, 49 k-points, 5 steps) on 16 vCPUs, summing to 4.2 min.", "r²SCAN single point, 6 runs: from 21 s (10 atoms, 1,105 k-points) to 77 s (30 atoms, 100 k-points, cell with vacuum) on 16 vCPUs, summing to 5.7 min.", "r²SCAN single point, 2 runs (5 atoms): 72 s (2,873 k-points) and 2.1 min (2,600 k-points) on 4 vCPUs (Intel Xeon).", "Together these used 4.0 vCPU-hours.", "These runs were for 4 cuts of its faces together."]}}